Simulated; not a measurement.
{"material": "amorphous Tm₀.₆Ta₀.₄O₁.₉ on GaN", "family": "amorphous insulators on GaN and silicon carbide", "design": {"channel": "GaN", "host": "Tm", "guest": "Ta", "share": 0.4, "nitrogen": 0}, "what": "one cell of amorphous Tm₀.₆Ta₀.₄O₁.₉", "formula": "Ta14Tm20O65", "method": "Quenched from the melt with the learned potential PET-MAD, which also gave the vibrations, and relaxed with its cell in r²SCAN (our DFT code). The gap with vibrations is from one snapshot, so its difference from the gap at rest is noisy. A gap is at Γ. It passes over one filled level for every 20 anions, and up to as many empty ones that are spread over fewer than ten atoms. The optical permittivity is from r²SCAN in VASP.", "check_against_measurements": {"summary": "Barriers for holes were compared with 18 photoemission values from three groups, mostly of simple oxides on GaN. A change of insulator within one group's values was 0.63 eV off, against 1.03 eV for predicting no change, but among the metal oxides alone it was hardly better than predicting no change. Barriers for electrons failed the same check (1.6 eV off, no better than no change), and oxynitrides, the interface's own dipole and the other properties are unchecked.", "properties": {"barrier for holes": {"bar": "missed, with an error in a change of 0.63 eV, where 0.5 was allowed and predicting no change gives 1.03", "least_change_taken_as_resolved": "0.65 eV"}}, "failed": {"barrier for electrons": "an error in a change of 1.63 eV, against a bar of 0.50 and 1.60 for predicting no change"}}, "known_limit": "Against 12 measured cases on GaN and SiC, ten of this method's conduction edges were within about 0.8 eV, as often high as low. MgO's was about 3 eV too low, and that of an oxide of Al and Ti 1.5 eV too high. So a change in the barrier for electrons between insulators was no better than predicting none. Where our DFT code holds a lanthanide's 4f shell in the core, it uses pslibrary's PAW files with an added f projector. That projector was set by agreement with VASP, so a repeat in VASP isn't wholly independent.", "caveats": ["The learned potential treated Tm as Lu. DFT has Tm with its 4f shell in the core, so the edges leave out any 4f levels.", "By our own rule, a cell is partly crystallised if its cations' strongest Bragg peak is over half a perfect crystal's. Glassy ones have 0.15 to 0.4 of it, and some lie between.", "The hybrid's gaps of these glasses can miss those of real films by about 2 eV either way. Silica's is 9.9 eV against a measured 8.9 (Afanas'ev and Stesmans, 2000), and MgO's barriers on GaN are 2.3 eV for holes and 0.1 for electrons, against a measured 1.2 and 2.8 (Supardan and colleagues, 2019)."], "quench_ps": 14.4, "partly_crystallised": false, "density_g_cm3": 8.369, "optical_permittivity_zz": 3.922, "gap_ev": {"r2scan": 4.092, "hse06": 5.165, "dielectric_dependent_pbe0": 5.983, "dielectric_dependent_pbe0_with_vibrations": 5.804}, "cations": {"Ta": {"anions_around": 5.857, "median_bond_angstrom": 1.969}, "Tm": {"anions_around": 6.4, "median_bond_angstrom": 2.25}}, "largest_force_left_ev_angstrom": 0.435, "structure_from_learned_potential": {"lattice_angstrom": [[11.262, 0.0, 0.0], [0.0, 11.262, 0.0], [0.0, 0.0, 11.262]], "sites_fractional": [["O", 0.1526, 0.8609, 0.6977], ["Ta", 0.8698, 0.3143, 0.4198], ["Tm", 0.2101, 0.0945, 0.0847], ["Ta", 0.6672, 0.5916, 0.3242], ["O", 0.325, 0.0122, 0.7969], ["O", 0.2822, 0.6777, 0.7527], ["O", 0.5652, 0.4802, 0.3936], ["Ta", 0.8001, 0.7073, 0.779], ["Ta", 0.6271, 0.4997, 0.5704], ["Tm", 0.4085, 0.3021, 0.2126], ["O", 0.3083, 0.7096, 0.16], ["O", 0.6473, 0.7158, 0.8628], ["Tm", 0.2313, 0.0304, 0.6308], ["Tm", 0.4684, 0.7007, 0.7927], ["O", 0.4736, 0.1761, 0.3682], ["O", 0.8362, 0.6489, 0.2733], ["O", 0.9259, 0.3397, 0.5915], ["O", 0.0368, 0.8784, 0.1824], ["Tm", 0.8775, 0.2399, 0.0876], ["O", 0.941, 0.9433, 0.5806], ["Tm", 0.3738, 0.3919, 0.9408], ["Ta", 0.8893, 0.8139, 0.2308], ["O", 0.9555, 0.5634, 0.7851], ["O", 0.783, 0.3311, 0.9409], ["O", 0.5238, 0.0026, 0.1959], ["O", 0.0996, 0.1564, 0.6587], ["O", 0.6855, 0.9875, 0.5176], ["O", 0.1101, 0.6298, 0.5715], ["O", 0.1839, 0.8708, 0.4833], ["Tm", 0.5943, 0.8252, 0.5078], ["O", 0.4065, 0.1524, 0.6277], ["O", 0.9916, 0.3376, 0.8212], ["Tm", 0.9278, 0.5306, 0.588], ["O", 0.8351, 0.8273, 0.0798], ["O", 0.7427, 0.2086, 0.4157], ["O", 0.8294, 0.1429, 0.6241], ["O", 0.5638, 0.7418, 0.0731], ["Ta", 0.2638, 0.5491, 0.1509], ["O", 0.905, 0.716, 0.6279], ["O", 0.2152, 0.5075, 0.9997], ["O", 0.1473, 0.9597, 0.9554], ["O", 0.5813, 0.7314, 0.3128], ["Tm", 0.591, 0.1549, 0.5299], ["O", 0.747, 0.5376, 0.6876], ["O", 0.5106, 0.5373, 0.9196], ["O", 0.8733, 0.843, 0.8387], ["Ta", 0.4644, 0.1084, 0.7917], ["O", 0.5772, 0.2458, 0.1283], ["O", 0.2656, 0.1758, 0.2528], ["Ta", 0.6084, 0.0936, 0.0874], ["O", 0.1213, 0.7216, 0.9212], ["O", 0.3273, 0.2397, 0.0436], ["Tm", 0.7812, 0.9799, 0.7136], ["O", 0.4123, 0.4738, 0.1275], ["O", 0.6777, 0.6532, 0.4933], ["O", 0.9964, 0.7775, 0.3946], ["O", 0.2425, 0.4146, 0.2675], ["O", 0.2598, 0.3688, 0.5094], ["O", 0.6083, 0.0702, 0.7203], ["Ta", 0.9563, 0.2058, 0.7167], ["O", 0.866, 0.339, 0.2485], ["O", 0.7079, 0.8048, 0.6761], ["O", 0.9839, 0.1853, 0.404], ["O", 0.4611, 0.2708, 0.8206], ["O", 0.4407, 0.9149, 0.4075], ["Tm", 0.8507, 0.0437, 0.445], ["Tm", 0.4569, 0.8214, 0.2011], ["Tm", 0.9529, 0.961, 0.9916], ["Tm", 0.1901, 0.5231, 0.4255], ["O", 0.6653, 0.5355, 0.1596], ["Ta", 0.891, 0.4477, 0.9095], ["Tm", 0.1782, 0.7956, 0.2927], ["O", 0.4851, 0.546, 0.6413], ["Ta", 0.6292, 0.6112, 0.0081], ["O", 0.0197, 0.4345, 0.3987], ["Ta", 0.2206, 0.8362, 0.8638], ["O", 0.9704, 0.4341, 0.0527], ["Ta", 0.3649, 0.0493, 0.3444], ["O", 0.2479, 0.092, 0.4543], ["O", 0.7963, 0.5908, 0.9427], ["Tm", 0.1534, 0.5614, 0.8189], ["O", 0.4573, 0.8066, 0.6339], ["O", 0.9118, 0.0882, 0.8329], ["O", 0.3726, 0.8083, 0.9195], ["O", 0.7894, 0.4701, 0.4473], ["O", 0.7746, 0.0796, 0.0717], ["O", 0.5877, 0.3369, 0.5912], ["Tm", 0.2956, 0.7422, 0.5722], ["O", 0.2903, 0.9485, 0.2189], ["O", 0.0266, 0.1317, 0.0792], ["O", 0.2778, 0.4235, 0.7815], ["Tm", 0.956, 0.5081, 0.2306], ["Tm", 0.3879, 0.3565, 0.6475], ["Ta", 0.0308, 0.8059, 0.5556], ["O", 0.8055, 0.9291, 0.3061], ["O", 0.116, 0.6076, 0.2412], ["O", 0.5322, 0.0581, 0.946], ["O", 0.2983, 0.6705, 0.3998], ["Tm", 0.1632, 0.2548, 0.3926]]}, "structure_after_r2scan": {"lattice_angstrom": [[11.033, -0.121, -0.372], [-0.121, 11.213, -0.331], [-0.372, -0.331, 11.173]], "sites_fractional": [["O", 0.1166, 0.8851, 0.7276], ["Ta", 0.865, 0.3098, 0.417], ["Tm", 0.1844, 0.1522, 0.0245], ["Ta", 0.6521, 0.5697, 0.2918], ["O", 0.3368, 0.9927, 0.7869], ["O", 0.2939, 0.7272, 0.7861], ["O", 0.5461, 0.4428, 0.3213], ["Ta", 0.7873, 0.711, 0.7808], ["Ta", 0.6032, 0.4952, 0.5406], ["Tm", 0.4762, 0.2826, 0.2122], ["O", 0.3122, 0.6657, 0.1773], ["O", 0.632, 0.7142, 0.8582], ["Tm", 0.2281, 0.0252, 0.6094], ["Tm", 0.476, 0.8373, 0.8302], ["O", 0.482, 0.1897, 0.371], ["O", 0.8225, 0.6362, 0.3263], ["O", 0.9236, 0.3462, 0.6005], ["O", 0.0243, 0.8722, 0.2217], ["Tm", 0.891, 0.2223, 0.0679], ["O", 0.026, 0.9594, 0.531], ["Tm", 0.3837, 0.4196, 0.9276], ["Ta", 0.8906, 0.7903, 0.2831], ["O", 0.9287, 0.5887, 0.7746], ["O", 0.809, 0.3188, 0.8442], ["O", 0.518, 0.9932, 0.1976], ["O", 0.1354, 0.1841, 0.6858], ["O", 0.7068, 0.9985, 0.5643], ["O", 0.1114, 0.6187, 0.6044], ["O", 0.2195, 0.8335, 0.5226], ["Tm", 0.6003, 0.8378, 0.52], ["O", 0.3876, 0.1548, 0.6408], ["O", 0.0372, 0.4059, 0.8146], ["Tm", 0.9022, 0.5455, 0.5745], ["O", 0.8296, 0.7613, 0.1184], ["O", 0.7431, 0.1993, 0.4471], ["O", 0.8896, 0.111, 0.6811], ["O", 0.6028, 0.8347, 0.0416], ["Ta", 0.2267, 0.5214, 0.1477], ["O", 0.8969, 0.7422, 0.6228], ["O", 0.2026, 0.5095, 0.9821], ["O", 0.127, 0.9743, 0.9816], ["O", 0.5822, 0.691, 0.2048], ["Tm", 0.5792, 0.1445, 0.5411], ["O", 0.7149, 0.5663, 0.6606], ["O", 0.5169, 0.5712, 0.9906], ["O", 0.8583, 0.8508, 0.8633], ["Ta", 0.4482, 0.143, 0.8091], ["O", 0.6156, 0.1896, 0.1086], ["O", 0.3062, 0.1583, 0.2031], ["Ta", 0.6256, 0.0256, 0.0753], ["O", 0.0977, 0.7409, 0.9282], ["O", 0.3499, 0.2094, 0.9423], ["Tm", 0.7583, 0.001, 0.7529], ["O", 0.3605, 0.4106, 0.126], ["O", 0.6123, 0.6519, 0.4457], ["O", 0.0159, 0.7407, 0.4081], ["O", 0.1536, 0.4034, 0.2511], ["O", 0.2403, 0.3345, 0.4786], ["O", 0.6037, 0.1113, 0.7409], ["Ta", 0.9956, 0.2406, 0.7405], ["O", 0.8524, 0.3171, 0.2439], ["O", 0.6969, 0.8235, 0.6911], ["O", 0.9824, 0.1892, 0.4111], ["O", 0.4792, 0.312, 0.8027], ["O", 0.4816, 0.9761, 0.4518], ["Tm", 0.866, 0.0479, 0.482], ["Tm", 0.435, 0.8084, 0.1433], ["Tm", 0.9545, 0.8909, 0.0358], ["Tm", 0.1619, 0.491, 0.435], ["O", 0.7236, 0.5259, 0.1404], ["Ta", 0.8909, 0.4557, 0.8892], ["Tm", 0.1885, 0.7657, 0.3129], ["O", 0.4435, 0.5316, 0.5775], ["Ta", 0.6555, 0.6615, 0.0288], ["O", 0.9719, 0.4618, 0.4087], ["Ta", 0.2026, 0.8551, 0.8804], ["O", 0.9443, 0.415, 0.0432], ["Ta", 0.3821, 0.0444, 0.3284], ["O", 0.2466, 0.0749, 0.4196], ["O", 0.7886, 0.594, 0.9306], ["Tm", 0.146, 0.578, 0.8053], ["O", 0.4658, 0.8101, 0.6381], ["O", 0.0134, 0.1905, 0.9062], ["O", 0.3528, 0.8528, 0.9785], ["O", 0.7485, 0.4555, 0.4459], ["O", 0.8032, 0.0313, 0.055], ["O", 0.568, 0.3392, 0.5763], ["Tm", 0.3257, 0.6866, 0.5941], ["O", 0.3122, 0.8969, 0.2548], ["O", 0.0509, 0.1719, 0.1536], ["O", 0.2903, 0.4647, 0.7609], ["Tm", 0.9252, 0.4993, 0.2189], ["Tm", 0.3714, 0.3537, 0.6288], ["Ta", 0.0509, 0.8031, 0.5752], ["O", 0.7962, 0.9025, 0.3533], ["O", 0.0821, 0.6142, 0.2044], ["O", 0.5431, 0.022, 0.9228], ["O", 0.2781, 0.6298, 0.4069], ["Tm", 0.154, 0.2183, 0.3233]]}, "run_times": ["r²SCAN and HSE06 on the channel's crystal in our DFT code (4 atoms): 11 s on 16 vCPUs (Intel Xeon).", "melt, quench and vibrations of the glass with PET-MAD, 6 runs (99 atoms): 1,842 to 2,835 s each on 4 vCPUs (AMD EPYC).", "r²SCAN relaxation of the glass in our DFT code, 6 runs (99 atoms): 150 to 745 s each on 16 vCPUs (AMD EPYC, Intel Xeon).", "levels of the glass in our DFT code, once with HSE06 and twice with dielectric-dependent PBE0, 6 runs (99 atoms): 195 to 895 s each on 16 vCPUs (AMD EPYC, Intel Xeon).", "melt and quench of the insulator on the channel with PET-MAD, 10 runs (281 atoms): 916 to 1,679 s each on 16 vCPUs (AMD EPYC, Intel Xeon).", "r²SCAN relaxation of the stack in our DFT code, 10 runs (371 atoms): 413 to 1,656 s each on 16 vCPUs (Intel Xeon)."]}